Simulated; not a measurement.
{"formula": "Hf2CoP", "space_group": "P2_1/m", "property": "optical response and colour of a metal", "method": {"name": "r²SCAN", "program": "dft", "known_error": "In our tests on 21 metals, its reflectance near 633 nm missed the measured one by 4 percentage points in the median, but by 19 to 28 in copper, TiN and AuAl₂, and in an earlier test by 38 in VN."}, "notes": ["The spectrum is that of independent particles, without local fields or spin–orbit coupling. The free electrons' damping isn't calculated, but taken as 0.1 eV. The transitions between bands are smeared by 0.1 eV, and their lifetimes, which would smooth peaks and dips, are left out.", "A reflectance is a flat surface's at normal incidence, and the colour is that of its mirror reflection in daylight. They and ε are means over polarisations. The film is free-standing and has that mean ε, and the sunlight is AM1.5G. The sphere is far smaller than the wavelength, and a value for a range is a mean over photon energy.", "The lowest plasmon is taken as the first energy at which ε₁ rises through zero with an ε₂ under 2, or under 5 if that zero is sharp. The strongest peak of energy loss can lie far higher. Over 8 eV ε₁ often grazes zero, so the plasmon can be many eV wide, and another zero could have counted. Its energy hasn't been tested against measurement.", "The remaining notes are on the crystal's structure and ground state.", "r²SCAN puts the magnetic metals Cr, Fe and Co too low in energy beside many of their compounds, so one that has been made can seem unstable, most of all where that element is among its competing phases."], "structure": {"cell": {"a": 5.156, "b": 3.573, "c": 7.373, "beta": 109.25}, "sites": [["Hf", "2e", 0.2039, 0.25, 0.4187], ["Hf", "2e", 0.7277, 0.25, 0.9363], ["Co", "2e", 0.1407, 0.25, 0.7887], ["P", "2e", 0.6382, 0.25, 0.289]], "relaxed_in": "r²SCAN", "starting_structure": "a calculated one from the Materials Project"}, "values": {"unscreened_plasma_energy_of_free_electrons_eV": 3.51, "least_unscreened_plasma_energy_over_polarisations_eV": 2.69, "polarisation_of_plasmon_and_onset": "in the direction in which the crystal conducts best", "lowest_plasmon_eV": 19.52, "interband_onset_eV": null, "reflectance_percent": {"450 nm": 44, "550 nm": 44, "633 nm": 46, "650 nm": 47}, "permittivity_at_633_nm": {"ε1": 3.1, "ε2": 15}, "interband_ε2": {"0.5 eV": 52, "0.75 eV": 39, "1 eV": 33, "1.25 eV": 26, "1.5 eV": 20, "2 eV": 15, "3 eV": 13, "5 eV": 12}, "colour_CIELAB": {"L*": 73, "a*": 2, "b*": 1, "C*": 2}, "sunlight_absorbed_by_an_opaque_piece_percent": 48, "daylight_through_a_10_nm_film_percent": 30, "width_of_hyperbolic_range_eV": 0.0, "absorption_of_a_small_sphere_in_water_um2_per_um3": {"400 to 700 nm": 15, "700 to 1350 nm": 6.2}, "mean_interband_ε2_from_800_to_2500_nm": 32}, "ground_state": {"method": "r²SCAN", "program": "dft", "energy_above_hull_meV_per_atom": 22, "magnetic_order": "none"}, "notes_on_the_results": {"notes": ["The free electrons' plasma energy is 3.51 eV (3.9 at 53° from c, 3.8 along b and 2.7 at 34° from a). The plasmon is given for light polarised in the direction in which the crystal conducts best. That polarisation's ε₁ first rises through zero at 1.48 eV, but with an ε₂ of 16 that is too damped to count as a plasmon. The lowest zero that is sharp, or has little loss, is the plasmon at 19.52 eV.", "Up to 8 eV, the mean ε₂ of the transitions between bands has a local peak of 12 at 5.2 eV. For light polarised in the direction in which the crystal conducts best, the ε₂ of the transitions between bands is already over 1 at 0.3 eV, the lowest energy that is looked at, so no onset is given. A clear window, in which it stays under 1 just above the plasmon, is looked for only where the plasmon lies under 5 eV.", "At 633 nm, depending on the polarisation, the reflectance runs from 43 to 49%, a contrast of 6 points.", "The absorption of a small sphere of it in water has no strong, clear peak between 0.5 and 5 eV, but rises to 35 μm² per μm³ by 5 eV. The sphere's plasmon needs ε₁ near −3.5 and a small ε₂.", "From 0.36 eV to 1.84 eV, ε₁ is negative for one polarisation and positive for another, and that is the widest of several such stretches. But to count as hyperbolic it has to be larger in size than ε₂ in both, and no such range is 0.05 eV wide. Within that stretch it comes nearest at 0.71 eV, where ε is −15 + 47i along b and 13 + 41i at 33° from a."]}, "run_times": {"this_property": ["r²SCAN single point with independent-particle optics (8 atoms, 480 k-points, 69 empty bands): 59 min on 4 vCPUs (AMD EPYC)."]}}